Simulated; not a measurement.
{"formula": "BaCuSF", "space_group": "P4/nmm", "property": "the band gap in LAK, TASK, mTASK or HLE17, semilocal stand-ins for a hybrid", "method": {"name": "a meta-GGA made for gaps, starting from the crystal as relaxed in r²SCAN", "program": "VASP 6.6.1", "settings": {"functional": "HLE17"}, "in_general": "Each meta-GGA is self-consistent on the ground state's structure and magnetic order, without spin–orbit coupling. Against measured gaps, our mean signed errors for s–p semiconductors and for insulators over 4.5 eV were: TASK +0.1 and −0.5 eV, mTASK +0.4 and +0.5, LAK −0.2 and −2.4, HLE17 −0.3 and −1.7, and r²SCAN −0.6 and −2.5. All were low for oxides with empty d shells, and TASK averaged −0.7 in oxides and fluorides. VASP gives the levels, and our own scripts find the band edges. Any check in GPAW calls Libxc through a wrapper of our own for LAK and HLE17, and makes some of its PAW files afresh."}, "structure": {"origin_choice": 2, "cell": {"a": 4.092, "c": 9.071}, "sites": [["Ba", "2c", 0.25, 0.25, 0.3209], ["Cu", "2a", 0.75, 0.25, 0], ["S", "2c", 0.25, 0.25, 0.8568], ["F", "2b", 0.75, 0.25, 0.5]], "relaxed_in": "r²SCAN", "starting_structure": "a calculated one from the Materials Project"}, "values": {"band_gap_in_HLE17_in_eV": null, "excess_of_the_least_direct_gap_over_the_band_gap_in_HLE17_in_eV": null}, "notes_on_the_results": {"notes": ["Band gap in HLE17, by VASP, on the structure that r²SCAN gave: not settled, since its levels did not come out the same twice. On its self-consistent mesh alone it had a gap of 2.47 eV, which can't be trusted and isn't counted."]}, "run_times": {"this_calculation": ["VASP, HLE17 ground state and band-edge search, with its SCF unconverged (8 atoms, 64 k-points): 7.0 min on 16 vCPUs (Intel Xeon)."]}}